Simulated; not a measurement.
{"formula": "Rb3Bi(PO4)2", "space_group": "P-3m1", "property": "Bader charges", "method": {"name": "r²SCAN, with Bader's analysis of the density", "program": "our DFT code", "known_error": "In our tests on over 100 crystals, our DFT code's and VASP's mean charges of an element differed by 0.01 e in the median, and by about 0.3 e at most, in perchlorates, where our DFT code's match a calculation with all the electrons."}, "notes": ["A Bader charge is not an oxidation state: in a salt it's usually smaller, and in an alloy it also counts how the atoms share the space.", "Our own script averages the atoms' charges, and gives any maximum of the density on a bond between two like atoms of a non-metal or metalloid to those atoms.", "The values leave out spin–orbit coupling.", "The remaining notes are on the crystal's structure and ground state.", "With spin–orbit coupling a gap in r²SCAN is usually too narrow, so it needn't be nearer the real one than the gap without."], "structure": {"cell": {"a": 5.776, "c": 8.163}, "sites": [["Rb", "1a", 0, 0, 0], ["Rb", "2d", "1/3", "2/3", 0.2529], ["Bi", "1b", 0, 0, 0.5], ["P", "2d", "1/3", "2/3", 0.737], ["O", "2d", "1/3", "2/3", 0.922], ["O", "6i", 0.187, 0.813, 0.6716]], "relaxed_in": "r²SCAN", "starting_structure": "a calculated one from the Alexandria database"}, "values": {"mean_charges_e": {"Rb": 0.88, "Bi": 2.17, "P": 3.85, "O": -1.56}, "mean_basin_volumes_Å3": {"Rb": 25.4, "Bi": 17.3, "P": 2.8, "O": 17.1}}, "ground_state": {"method": "r²SCAN", "program": "our DFT code", "energy_above_hull_meV_per_atom": 10, "magnetic_order": "none"}, "notes_on_the_results": {"notes": ["The remaining notes are on the crystal's structure and ground state.", "Without spin–orbit coupling, a wide gap in r²SCAN of an oxide of Bi is typically within about 10% of the measured edge of absorption."]}, "run_times": {"this_property": ["Our DFT code, r²SCAN single point with Bader charges (14 atoms, 240 k-points): 17 s on 4 vCPUs (AMD EPYC)."]}}